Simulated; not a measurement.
{"formula": "Rb2GaPu3O12", "space_group": "C2/m", "property": "magnetic ground state among collinear orders", "method": {"name": "r²SCAN", "program": "dft", "known_error": "On compounds of Ce, Yb and the actinides in our tests, it told rightly whether a magnet has a net moment or is an antiferromagnet in 29 of 41, and gave moments to 30 of 43 that have no magnetic order."}, "notes": ["The moments are spins alone, and a site's is that within a sphere whose radius is about 0.4 of its atom's shortest bond.", "A label such as Pu2 counts that element's sites, in the structure's order.", "The values with spin–orbit coupling rest on a further run, with no atom moved and the spins started along c. All the others leave it out. A small change in an actinide's spin doesn't show that the coupling matters little.", "A partly filled 5f shell has several states in r²SCAN, and a calculation can end in one that is up to 0.1 eV per atom above the lowest, with another gap and another ranking of the magnetic orders. An order of the 5f electrons can distort a crystal far more here than it really does: in our tests it strained a cubic one by 3.5%.", "The moments on plutonium are the spins alone, without the orbital moment, which opposes the spin and is usually as large or larger. The real moments on plutonium, and their order, may be quite different, or they may vanish.", "r²SCAN puts the filled 5f levels of plutonium too high and the empty ones too low, so the real gap may be much wider than r²SCAN's, as it was by 1.5 to 2 eV in our tests of three dioxides.", "With spin–orbit coupling a gap in r²SCAN is usually too narrow, so it needn't be nearer the real one than the gap without."], "caution": "Some of these results are doubtful; see the notes after them.", "values": {"magnetic_order": "ferrimagnetic", "kind_of_order_is_decided_in_this_method": true, "net_moment_μB_per_formula_unit": 3.0, "magnetisation_T": 0.11, "site_moments_μB": {"Pu2": 1.9, "Pu1": -1.08, "O1": 0.04, "O3": -0.11, "O2": -0.13}, "with_spin_orbit": {"sizes_of_spin_moments_μB": {"Pu": {"from": 0.99, "to": 1.73}}, "net_spin_moment_μB_per_formula_unit": 2.79}, "without_it_on_the_same_k_points": {"sizes_of_spin_moments_μB": {"Pu": {"from": 1.08, "to": 1.9}}, "net_spin_moment_μB_per_formula_unit": 3.0}, "list_of_orders_from_another_structure_or_filling": [{"order": "spins opposed in none of the Pu–Pu pairs at 3.89 Å, all at 6.18 Å and none at 6.74 Å", "energy_meV_per_magnetic_atom": -4.7}, {"order": "parallel spins", "energy_meV_per_magnetic_atom": 0}, {"order": "spins opposed in 1/3 of the Pu–Pu pairs at 3.89 Å, 2/3 at 6.18 Å and 2/3 at 6.74 Å", "energy_meV_per_magnetic_atom": 6.2}, {"order": "spins opposed in 2/3 of the Pu–Pu pairs at 3.89 Å, 2/3 at 6.18 Å and 1/3 at 6.74 Å", "energy_meV_per_magnetic_atom": 17.1}, {"order": "the ground state's order (spins opposed in 2/3 of the Pu–Pu pairs at 3.89 Å, 2/3 at 6.18 Å and 2/3 at 6.74 Å)", "energy_meV_per_magnetic_atom": 22}]}, "structure": {"cell": {"a": 12.326, "b": 7.794, "c": 7.363, "beta": 120.61}, "sites": [["Rb", "4i", 0.3594, 0, 0.6081], ["Ga", "2a", 0, 0, 0], ["Pu", "2c", 0, 0, 0.5], ["Pu", "4e", 0.25, 0.25, 0], ["O", "4i", 0.0563, 0, 0.2953], ["O", "4i", 0.3237, 0, 0.0705], ["O", "8j", 0.1256, 0.1838, 0.062], ["O", "8j", 0.1278, 0.1832, 0.6651]], "relaxed_in": "r²SCAN", "starting_structure": "a calculated one from the Alexandria database"}, "ground_state": {"method": "r²SCAN", "program": "dft", "energy_above_hull_meV_per_atom": 91}, "notes_on_the_results": {"notes": ["By their coarse meshes of k-points, the list's energies can be several meV off.", "The runs in the list of orders had another structure, spin state or filling of the orbitals than the ground state, so their energies don't measure the coupling of its spins.", "The crystal's relaxation began in space group R-3m with 18 atoms in the primitive cell, and didn't keep that symmetry.", "Spins are opposed in all of the Pu1–Pu2 pairs at 3.91 Å.", "This is the lowest state found from eight collinear starts. The list's distances and energies, per Pu, are from rougher runs with fewer k-points, on the structure to which parallel spins first relaxed. With the two compared states relaxed and with the full k-points, this state lies 3.3 meV per Pu below parallel spins. The order that is lowest in the list has no final run to set against this one, so the pattern of the opposed spins is in doubt. The list leaves out further states, from +19.0 up. In the list, the states at −4.7, 0, +6.2 and +22 are metals.", "This order ends lower than in the list, after a relaxation that strains the crystal by up to 1.0% and shifts atoms by up to 0.15 Å.", "Parallel spins gain 85 meV per Pu by a distortion that changes the crystal's symmetry, to which an opposed order led, and the comparison allows for that. Much of that gain may come from another filling of the f orbitals, and not from the atoms' moves."]}}